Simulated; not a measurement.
{"formula": "Sc8As3SeS4", "space_group": "R-3m", "property": "electric field gradients and quadrupole couplings", "method": {"name": "r²SCAN", "program": "dft", "known_error": "In our tests on 74 crystals, 83 quadrupole couplings of various elements lay typically 10% from the measured ones, and within 25% four times in five, though small ones can be far off."}, "notes": ["The gradients are for atoms at rest. Vzz is the tensor's principal value of largest size. A coupling is the size of eQVzz/h, for the isotope's tabulated quadrupole moment Q (Stone, IAEA, INDC(NDS)-0833, 2021). A site's number counts its element's sites in the structure's order."], "caution": "Some of these results are doubtful; see the notes after them.", "structure": {"cell": {"a": 7.563, "c": 18.488}, "sites": [["Sc", "6c", 0, 0, 0.2506], ["Sc", "18h", 0.1624, 0.8376, 0.0804], ["As", "9d", 0.5, 0, 0.5], ["Se", "3b", 0, 0, 0.5], ["S", "3a", 0, 0, 0], ["S", "9e", 0.5, 0, 0]], "relaxed_in": "r²SCAN", "starting_structure": "a calculated one from the Alexandria database"}, "values": {"sites": {"Sc1": {"Vzz_1e21_V_per_m2": 0.15, "asymmetry": 0.0, "isotope": "45Sc", "quadrupole_coupling_size_MHz": 0.807, "highest_NQR_line_MHz": 0.173}, "Sc2": {"Vzz_1e21_V_per_m2": 0.96, "asymmetry": 0.22, "isotope": "45Sc", "quadrupole_coupling_size_MHz": 5.09, "highest_NQR_line_MHz": 1.09}, "As": {"Vzz_1e21_V_per_m2": 0.44, "asymmetry": 0.6, "Vzz_axis": "at 51° to its shortest bond (to Sc)", "isotope": "75As", "quadrupole_coupling_size_MHz": 3.34, "highest_NQR_line_MHz": 1.77}, "Se": {"Vzz_1e21_V_per_m2": 1.72, "asymmetry": 0.0}, "S1": {"Vzz_1e21_V_per_m2": -0.91, "asymmetry": 0.0, "isotope": "33S", "quadrupole_coupling_size_MHz": 1.53, "highest_NQR_line_MHz": 0.767}, "S2": {"Vzz_1e21_V_per_m2": -1.0, "asymmetry": 0.02, "isotope": "33S", "quadrupole_coupling_size_MHz": 1.68, "highest_NQR_line_MHz": 0.841}}}, "ground_state": {"method": "r²SCAN", "program": "dft", "energy_above_hull_meV_per_atom": 15, "magnetic_order": "none"}, "notes_on_the_results": {"notes": ["At As, a coarser mesh of k-points changes the gradient by 17%.", "By Löwdin's projections, As's p orbital along the axis of Vzz holds 1.40 electrons, and the two across it 1.39 each on average. These counts move charge from anions to cations, so they compare only between sites with like neighbours, and to about 0.03 electron. In our tests an imbalance of under 0.2 electron followed the gradient poorly.", "At Sc1, Sc2, Se, S1 and S2, a coarser mesh of k-points may change the gradient by up to a quarter, or by 0.04 × 10²¹ V/m² where it is small."]}, "run_times": {"this_property": ["r²SCAN single point with electric field gradients, 2 runs (16 atoms): 9 s (7×7×7 k-mesh) and 17 s (9×9×9 k-mesh) on 16 vCPUs (AMD EPYC).", "r²SCAN single point (16 atoms, 9×9×9 k-mesh): 26 s on 16 vCPUs (AMD EPYC).", "Together these used 14 vCPU-minutes."]}}